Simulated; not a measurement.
{"formula": "SrCa2CdBr8", "space_group": "P2/m", "property": "effective masses", "method": {"name": "r²SCAN+rVV10 without spin–orbit coupling or phonons, as the bare bands' conductivity masses, averaged over each edge's carriers at 300 K", "program": "The DFT code and BoltzTraP2 26.3.1", "known_error": "We have no test on bands as narrow as its holes', whose masses depend strongly on the functional, and whose real carriers often hop as small polarons, while in our tests the electrons' masses of 12 semiconductors were 8% off HSE06's."}, "notes": ["A carrier's mass is the harmonic mean over directions.", "The distance to the next band is the least at one k-point, among the states within 0.1 eV of the edge.", "The remaining notes are on the crystal's structure and ground state.", "The gap of a halide in r²SCAN+rVV10 is typically 25 to 35% too narrow, by our tests."], "values": {"electron_mass_mₑ": 0.58, "electron_masses_by_direction_mₑ": {"along [101]": 0.75, "across that direction": 0.53}, "electron_density_of_states_mass_mₑ": 0.55, "effective_density_of_conduction_states_at_300_K_per_cm3": 1e+19, "conduction_bottom_at": "Γ", "distance_to_the_next_conduction_band_eV": 1.45, "hole_mass_mₑ": 4.8, "hole_masses_by_direction_mₑ": {"at 11° from [101]": 2.5, "at 14° from [10−1]": 7.1, "along b": 10}, "hole_density_of_states_mass_mₑ": 5.8, "effective_density_of_valence_states_at_300_K_per_cm3": 3.5e+20, "valence_top_at": "Γ", "distance_to_the_next_valence_band_eV": 0.01}, "structure": {"cell": {"a": 6.523, "b": 8.634, "c": 6.89, "beta": 90.25}, "sites": [["Sr", "1a", 0, 0, 0], ["Ca", "2l", 0.5, 0.2584, 0.5], ["Cd", "1b", 0, 0.5, 0], ["Br", "2m", 0.2629, 0, 0.6424], ["Br", "2n", 0.2474, 0.5, 0.6618], ["Br", "4o", 0.2463, 0.27, 0.1542]], "relaxed_in": "r²SCAN+rVV10", "starting_structure": "a calculated one from the Alexandria database"}, "ground_state": {"method": "r²SCAN+rVV10", "program": "dft", "energy_above_hull_meV_per_atom": 38, "magnetic_order": "none"}, "run_times": {"this_property": ["r²SCAN+rVV10 single point with band energies, 5 runs (12 atoms, 24 k-points): from 14 s (bands at 48 k-points) to 40 s (bands at 287 k-points) on 16 vCPUs (Intel Xeon), summing to 2.1 min.", "BoltzTraP2, band interpolation and Boltzmann transport (12 atoms, 7 bands, 485 irreducible k-points): 5 s on 4 vCPUs (AMD EPYC).", "Together these used 34 vCPU-minutes."]}}